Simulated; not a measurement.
{"formula": "CaLaPd2Zn2", "space_group": "P-3m1", "property": "Bader charges", "method": {"name": "r²SCAN, with Bader's analysis of the density", "program": "our DFT code", "known_error": "In our tests on over 100 crystals, our DFT code's and VASP's mean charges of an element differed by 0.01 e in the median, and by about 0.3 e at most, in perchlorates, where our DFT code's match a calculation with all the electrons."}, "notes": ["A Bader charge is not an oxidation state: in a salt it's usually smaller, and in an alloy it also counts how the atoms share the space.", "Our own script averages the atoms' charges, and gives any maximum of the density on a bond between two like atoms of a non-metal or metalloid to those atoms.", "Electrons between the atoms, as in an electride, count as an atom's unless the density has a maximum there."], "values": {"mean_charges_e": {"Ca": 1.39, "La": 1.53, "Pd": -1.24, "Zn": -0.22}, "mean_basin_volumes_Å3": {"Ca": 14.2, "La": 22.6, "Pd": 27.4, "Zn": 19.7}}, "structure": {"cell": {"a": 4.414, "c": 7.768}, "sites": [["Ca", "1a", 0, 0, 0], ["La", "1b", 0, 0, 0.5], ["Pd", "2d", "1/3", "2/3", 0.2519], ["Zn", "2d", "1/3", "2/3", 0.7646]], "relaxed_in": "r²SCAN", "starting_structure": "a calculated one from the Alexandria database"}, "ground_state": {"method": "r²SCAN", "program": "our DFT code", "energy_above_hull_meV_per_atom": 38, "magnetic_order": "none"}, "run_times": {"this_property": ["Our DFT code, r²SCAN single point with Bader charges (6 atoms, 847 k-points): 16 s on 4 vCPUs (AMD EPYC)."]}}